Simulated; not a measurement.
{"material": "amorphous SiO₂/largely crystalline HfO₂ with an oxide layer of Nb, at 3.6×10¹⁴ cations/cm²", "family": "thinner and thicker dipole layers between amorphous silica and largely crystalline hafnia", "design": {"dopant": "Nb", "codopant": null, "share": 50, "cations": 4}, "added_cations_1e14_per_cm2": {"Nb": 3.63}, "method": "Learned potentials made this structure. NEP89 quenched the two films, and PET-MAD relaxed them, and then, with every mass set to 25 u, melted the middle of the stack at 5000 K, held it at 3200 K for 4.5 ps, cooled it to 1400 K in 9 ps and then to 100 K, and relaxed it. r²SCAN at 500 eV (PAW, Γ point, dipole correction) then relaxed it for up to 12 steps, towards 0.12 eV/Å. Atoms tagged 0 stayed where the potentials put them, and those tagged 2 moved as one body. The undoped stacks' and crystalline oxides' values were calculated beforehand in the DFT code, with the same PAW files. A threshold shift is the vacuum step of a blank, which is the same stack with a layer of HfO₂, less this stack's. The blank's layer has as many cations as this one. What HSE06 adds to the blank is taken from a blank with eight. No cell was tested for whether bonds still join the silica to the hafnia.", "check_against_measurements": "At this dose the method failed its check. With La, Al and Y, mean shifts from the blank were 0.165 V off, where predicting no shift gives 0.166, though the three came out in the measured order. From the stack with no layer, which wasn't the check's zero, they were 0.05 V off. The measured values were interpolated or scaled from other doses, and the other elements and quantities are unchecked at this one. No measured shift was compared for Nb.", "limits": "There is no silicon channel, gate metal or fixed charge, and the layer was put at the interface by hand. The potentials have no explicit long-range electrostatics. PET-MAD's energies favour large dipoles more than r²SCAN's do, so it probably exaggerates differences between layers. The slab's free faces can set its gap. The melt's height is fixed by an assumed volume for each oxide, which the added thickness mostly repeats.", "note": "This is one small glass. Its step scatters from glass to glass by 0.6 to 1.2 V, depending on the layer, so only the mean of many is a prediction. A state's shares are as the DFT code divides it among the atoms, and another division would give other shares.", "zero_of_the_shifts": "The blank only adds HfO₂ to HfO₂, which should shift nothing, yet its vacuum step lies 0.21 ± 0.05 V from that of the stack with no layer, for an unknown cause. So the zero of these shifts is unsure by about that much, and those from the blank were mostly more negative than the measured ones.", "threshold_shift_of_all_cells_V": {"mean": -0.245, "standard_error": 0.067, "cells": 128, "mean_from_the_stack_with_no_layer": -0.032}, "r2SCAN": {"vacuum_step_hafnia_less_silica_eV": -0.521, "slab_gap_eV": 2.665, "highest_filled_state_shares": {"O": 0.94, "Si": 0.0, "Hf": 0.06, "Nb": 0.0}, "lowest_empty_state_shares": {"O": 0.32, "Si": 0.0, "Hf": 0.06, "Nb": 0.62}, "threshold_shift_V": -1.181, "largest_force_left_eV_per_angstrom": 0.119, "dopants": {"Nb": {"effective_coordination_number": 4.65, "oxygen_bond_angstrom": 1.937, "share_of_its_oxygens_on_Si": 0.0, "share_of_its_oxygens_on_Hf": 0.88}}, "Si_O_Si_bridges": 48, "oxygens_on_one_Si": 0, "O_O_bonds": 0}, "structure_from_the_learned_potentials": {"cell_angstrom": [10.5, 10.5, 28.0], "elements": "O Si Si O O Si Si O O Si O O Si O O O O O Si O O O O O O O O O Si O O Si O O O Si Si O O O Si O O O Si O O Si O O Si Si Si O Si O O O O Si O O Si Si Si O Si Si O O O O O O Hf O Hf Hf O O O O Hf Hf O Hf O O O O O O Hf Hf O O Hf Hf O O Hf O O Hf Hf O O O O Hf Hf O O Hf O O Hf O O O O O Hf O O Hf O Hf O Hf O O O O Hf O O O Hf O O O O Hf Nb O O O O Nb O Nb O O O O Nb O", "tags": "01110100000101101000111101010101000000001111011110100011100101011101100111221122212122111222121122112212222111121121112212121211122222121122112111111111111111", "positions_angstrom": [[0.079, 10.281, 7.535], [7.55, 2.753, 11.552], [7.065, 5.539, 10.69], [1.26, 3.654, 9.67], [1.404, 2.57, 7.331], [6.596, 3.209, 8.944], [5.028, 10.358, 6.9], [2.867, 2.865, 5.221], [10.083, 4.404, 7.555], [9.795, 4.608, 5.944], [2.537, 8.238, 8.304], [7.691, 2.503, 9.933], [1.362, 2.436, 5.71], [9.011, 8.717, 11.618], [4.492, 0.397, 10.818], [9.0, 10.304, 5.376], [7.9, 6.87, 10.261], [5.268, 10.115, 8.479], [1.043, 3.939, 8.131], [8.203, 4.44, 5.592], [8.639, 9.164, 9.047], [5.726, 6.131, 11.387], [0.833, 2.329, 11.703], [0.621, 8.892, 9.971], [4.459, 1.349, 6.596], [0.411, 10.383, 11.987], [0.972, 0.906, 5.32], [4.498, 8.2, 10.12], [0.024, 10.211, 5.898], [0.822, 7.607, 12.301], [4.045, 9.175, 6.366], [4.712, 2.019, 10.86], [6.815, 3.069, 7.375], [0.403, 8.743, 5.376], [2.076, 5.134, 7.736], [9.358, 0.05, 8.588], [3.682, 5.298, 7.958], [0.218, 3.483, 5.183], [10.279, 6.094, 5.494], [7.656, 1.917, 5.257], [4.383, 6.683, 10.674], [0.63, 2.171, 14.326], [4.316, 5.697, 16.977], [3.351, 2.845, 11.254], [0.621, 7.326, 6.117], [3.967, 5.583, 9.537], [1.562, 4.83, 11.98], [5.202, 9.653, 10.022], [6.662, 9.348, 10.669], [2.228, 7.192, 5.906], [0.113, 8.864, 11.52], [4.264, 2.882, 6.067], [7.805, 0.562, 6.121], [8.265, 0.832, 7.666], [10.248, 1.223, 11.359], [5.179, 2.546, 9.398], [7.739, 4.397, 11.686], [6.435, 10.212, 6.117], [4.238, 3.925, 7.325], [1.687, 6.401, 11.566], [4.31, 6.599, 7.205], [1.278, 6.484, 9.988], [3.308, 7.849, 6.915], [1.832, 3.445, 11.155], [1.147, 7.744, 8.96], [9.878, 0.957, 9.82], [7.058, 3.302, 5.804], [8.004, 8.492, 10.377], [3.237, 6.759, 11.801], [5.545, 3.432, 5.188], [0.199, 7.421, 7.701], [8.851, 1.804, 12.149], [6.683, 3.926, 18.963], [4.277, 3.833, 19.022], [4.097, 3.804, 21.291], [0.215, 3.807, 22.766], [5.698, 8.807, 18.816], [0.643, 9.016, 15.418], [5.512, 5.559, 20.808], [2.982, 5.554, 21.003], [2.656, 0.303, 22.814], [9.861, 7.63, 15.78], [6.76, 2.053, 22.392], [0.188, 5.376, 18.695], [8.234, 5.555, 21.004], [6.761, 9.053, 22.392], [2.12, 3.938, 15.687], [10.294, 9.929, 16.991], [1.466, 3.893, 18.798], [7.906, 7.303, 22.815], [5.466, 3.807, 22.764], [5.509, 2.057, 20.806], [2.866, 4.159, 17.564], [1.512, 9.052, 22.393], [4.616, 8.776, 16.913], [9.32, 3.94, 19.163], [1.511, 5.553, 22.394], [4.098, 7.304, 21.293], [9.509, 0.102, 19.229], [9.516, 5.285, 17.05], [1.511, 2.053, 22.392], [0.215, 0.307, 22.765], [2.189, 0.258, 15.632], [9.348, 3.804, 21.292], [9.347, 7.306, 21.292], [0.214, 7.309, 22.768], [0.26, 2.058, 20.808], [7.705, 0.335, 15.557], [1.948, 0.213, 18.908], [8.416, 7.033, 17.029], [5.711, 5.611, 18.572], [2.984, 9.053, 21.004], [9.866, 7.393, 18.829], [8.134, 3.759, 17.541], [7.906, 0.303, 22.814], [7.086, 5.465, 16.994], [8.624, 0.507, 17.483], [5.58, 10.431, 14.277], [2.656, 7.301, 22.816], [2.983, 2.056, 21.002], [4.34, 7.317, 19.12], [8.233, 9.055, 21.004], [3.213, 0.078, 17.432], [2.657, 3.803, 22.817], [2.023, 8.727, 17.392], [9.347, 0.305, 21.29], [4.668, 0.252, 19.054], [5.53, 2.18, 18.49], [6.963, 7.242, 18.739], [4.096, 0.305, 21.291], [5.464, 0.308, 22.764], [0.262, 5.559, 20.809], [8.233, 2.055, 21.002], [5.464, 7.307, 22.767], [0.545, 9.35, 18.798], [0.261, 9.057, 20.808], [3.159, 2.134, 17.114], [1.846, 6.106, 17.554], [6.762, 5.553, 22.393], [5.512, 9.057, 20.809], [6.063, 3.011, 16.504], [7.437, 1.748, 18.393], [7.907, 3.803, 22.816], [9.199, 1.494, 14.506], [5.782, 1.87, 15.006], [5.986, 2.329, 11.865], [7.218, 9.508, 17.624], [2.404, 7.599, 15.116], [7.328, 2.435, 14.093], [3.12, 7.24, 16.732], [9.179, 2.244, 16.414], [2.297, 2.195, 15.141], [4.048, 2.323, 14.302], [9.987, 10.201, 14.363], [5.262, 0.724, 16.659], [6.675, 4.792, 9.307], [6.26, 9.503, 15.742], [7.066, 7.877, 15.552]]}, "structure_after_r2SCAN": {"cell_angstrom": [10.5, 10.5, 28.0], "elements": "O Si Si O O Si Si O O Si O O Si O O O O O Si O O O O O O O O O Si O O Si O O O Si Si O O O Si O O O Si O O Si O O Si Si Si O Si O O O O Si O O Si Si Si O Si Si O O O O O O Hf O Hf Hf O O O O Hf Hf O Hf O O O O O O Hf Hf O O Hf Hf O O Hf O O Hf Hf O O O O Hf Hf O O Hf O O Hf O O O O O Hf O O Hf O Hf O Hf O O O O Hf O O O Hf O O O O Hf Nb O O O O Nb O Nb O O O O Nb O", "tags": "01110100000101101000111101010101000000001111011110100011100101011101100111221122212122111222121122112212222111121121112212121211122222121122112111111111111111", "positions_angstrom": [[0.079, 10.281, 7.535], [7.5, 2.82, 11.472], [6.992, 5.565, 10.61], [1.201, 3.589, 9.672], [1.404, 2.57, 7.331], [6.507, 3.206, 8.922], [5.028, 10.358, 6.9], [2.867, 2.865, 5.221], [10.083, 4.404, 7.555], [9.795, 4.608, 5.944], [2.537, 8.238, 8.304], [7.632, 2.516, 9.871], [1.362, 2.436, 5.71], [8.958, 8.551, 11.555], [4.495, 0.39, 10.838], [9.0, 10.304, 5.376], [7.797, 6.862, 10.073], [5.268, 10.115, 8.479], [1.043, 3.939, 8.131], [8.203, 4.44, 5.592], [8.651, 9.14, 8.99], [5.691, 6.16, 11.369], [0.776, 2.234, 11.766], [0.644, 8.898, 10.019], [4.459, 1.349, 6.596], [0.165, 10.303, 12.151], [0.972, 0.906, 5.32], [4.45, 8.218, 10.149], [0.024, 10.211, 5.898], [0.755, 7.528, 12.29], [4.045, 9.175, 6.366], [4.671, 2.017, 10.865], [6.815, 3.069, 7.375], [0.403, 8.743, 5.376], [2.076, 5.134, 7.736], [9.358, 0.05, 8.588], [3.682, 5.298, 7.958], [0.218, 3.483, 5.183], [10.279, 6.094, 5.494], [7.656, 1.917, 5.257], [4.331, 6.694, 10.684], [0.394, 3.111, 14.569], [3.924, 6.638, 17.362], [3.284, 2.795, 11.251], [0.621, 7.326, 6.117], [3.929, 5.598, 9.535], [1.496, 4.776, 11.955], [5.185, 9.654, 10.025], [6.662, 9.344, 10.62], [2.228, 7.192, 5.906], [0.047, 8.8, 11.545], [4.264, 2.882, 6.067], [7.805, 0.562, 6.121], [8.265, 0.832, 7.666], [10.098, 1.186, 11.488], [5.106, 2.516, 9.379], [7.722, 4.456, 11.58], [6.435, 10.212, 6.117], [4.238, 3.925, 7.325], [1.629, 6.349, 11.552], [4.31, 6.599, 7.205], [1.254, 6.466, 9.963], [3.308, 7.849, 6.915], [1.749, 3.36, 11.171], [1.141, 7.757, 8.974], [9.802, 0.883, 9.914], [7.058, 3.302, 5.804], [7.971, 8.459, 10.29], [3.177, 6.717, 11.801], [5.545, 3.432, 5.188], [0.199, 7.421, 7.701], [8.731, 1.935, 12.154], [6.26, 4.846, 19.3], [3.859, 4.801, 19.404], [3.657, 4.766, 21.668], [-0.225, 4.768, 23.142], [5.334, 9.759, 19.203], [0.309, 9.988, 15.84], [5.072, 6.52, 21.185], [2.543, 6.515, 21.38], [2.217, 1.264, 23.19], [9.475, 8.676, 16.254], [6.321, 3.014, 22.768], [-0.228, 6.33, 19.072], [7.794, 6.516, 21.38], [6.322, 10.014, 22.768], [1.817, 4.854, 16.026], [9.994, 11.022, 17.359], [0.997, 4.795, 19.089], [7.466, 8.264, 23.192], [5.026, 4.768, 23.14], [5.07, 3.018, 21.183], [2.457, 5.088, 17.942], [1.072, 10.013, 22.77], [4.249, 9.733, 17.304], [8.88, 4.924, 19.534], [1.072, 6.514, 22.771], [3.658, 8.266, 21.669], [9.081, 1.047, 19.602], [9.119, 6.263, 17.416], [1.071, 3.015, 22.768], [-0.224, 1.268, 23.142], [1.864, 1.228, 16.01], [8.909, 4.765, 21.668], [8.908, 8.267, 21.668], [-0.225, 8.27, 23.144], [-0.179, 3.019, 21.185], [7.355, 1.265, 15.903], [1.578, 1.197, 19.294], [8.009, 8.023, 17.463], [5.308, 6.554, 18.975], [2.544, 10.014, 21.38], [9.45, 8.364, 19.214], [7.744, 4.719, 17.881], [7.467, 1.264, 23.191], [6.684, 6.437, 17.417], [8.236, 1.455, 17.842], [5.24, 11.273, 14.608], [2.216, 8.262, 23.193], [2.543, 3.017, 21.379], [3.93, 8.293, 19.475], [7.793, 10.016, 21.38], [2.853, 1.041, 17.829], [2.218, 4.764, 23.194], [1.641, 9.687, 17.813], [8.907, 1.266, 21.667], [4.298, 1.206, 19.42], [5.138, 3.125, 18.858], [6.561, 8.181, 19.186], [3.657, 1.266, 21.667], [5.025, 1.27, 23.141], [-0.177, 6.52, 21.186], [7.794, 3.016, 21.378], [5.025, 8.269, 23.144], [0.154, 10.353, 19.187], [-0.178, 10.019, 21.184], [2.906, 3.09, 17.487], [1.464, 7.061, 17.99], [6.322, 6.514, 22.77], [5.072, 10.018, 21.185], [5.863, 3.928, 16.739], [7.039, 2.685, 18.745], [7.468, 4.764, 23.193], [8.957, 2.408, 14.87], [5.574, 2.741, 15.314], [5.949, 2.405, 11.837], [6.902, 10.382, 17.986], [2.042, 8.57, 15.554], [7.096, 3.179, 14.263], [2.749, 8.188, 17.173], [8.835, 3.184, 16.744], [2.046, 3.126, 15.451], [3.799, 3.198, 14.641], [9.746, 11.141, 14.654], [4.958, 1.656, 16.994], [6.536, 4.787, 9.264], [5.879, 10.408, 16.101], [6.681, 8.785, 15.93]]}, "run_times": ["melt and quench of 2 cells with the learned potential PET-MAD, 64 runs (158 atoms): 1,985 to 5,702 s each on 4 vCPUs (AMD EPYC, Intel Xeon).", "r²SCAN relaxation, 128 runs (158 atoms): 85 to 743 s each on 16 vCPUs (AMD EPYC, Intel Xeon).", "HSE06 single point, 4 runs (158 atoms): 402 to 542 s each on 16 vCPUs (AMD EPYC)."]}